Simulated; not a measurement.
{"property": "formation energy and charge levels of a defect in a 2D semiconductor or insulator", "host": "monolayer WS₂ (2H) under 2% biaxial tension", "formula": "WS2", "defect": "Te on a site of S", "symbol": "Te_S", "series": ["Atoms on a site of S, in monolayer WS₂ under 2% biaxial tension, with what is put in changing", "Te_S in monolayer WS₂, with the biaxial strain changing"], "method": "Plane-wave PAW DFT in our DFT code, on a free-standing monolayer that repeats only in its plane, with no symmetry and no vibrations. r²SCAN+rVV10 made 55 rough relaxations in a cell of 48 sites at one k-point, from different sites, remade bonds, random moves and net spins, and from the lowest neutral shapes among 120 relaxations in a learned potential. The search had no starts from the learned potential PET-MAD. In 3,051 other cases its starts gave a neutral form over 0.1 eV (4% of a typical gap) below the other first starts' in 1.0%, and such a form of another defect in 2.4%. That test covered only neutral states. r²SCAN+rVV10 relaxed the lowest few at each charge in the main cell of 108 sites at Γ, and HSE06, which has no dispersion here, relaxed the lowest few of those, and each charge's shape at the next. r²SCAN+rVV10 also tried HSE06's lowest. rev-vdW-DF2 relaxed only r²SCAN+rVV10's lowest, or failing that HSE06's. Each of these three functionals has its own lattice, which is strained and held. Forces were brought under 0.025 eV/Å. The charges from −2 to +2 were tried. The screened hybrid is a single point on HSE06's structure. It is r²SCAN with a share of exact exchange that follows the sheet's calculated screening, from 6% at short range to 100% at long range. Spin–orbit coupling is only in the values that name it, which are single points with any moment along the normal. Each listed charge's lowest state in the main cell was tested by our DFT code's search for lower electronic states. A charged cell is corrected to a lone defect by our own form of the dielectric-slab correction (after Komsa and others, Phys. Rev. X 4, 031044), with r²SCAN+rVV10's static polarisabilities and the far atoms' potentials.", "lab_check_and_known_error": "This kind missed its lab check for levels, sites and ionisation energies, and passed it for the type of doping. The levels were measured by tunnelling in Mo and W dichalcogenides on substrates, while these sheets are free, and are themselves uncertain by 0.1 to 0.35 eV. With spin–orbit shifts added, HSE06's one-electron levels missed 21 measured depths by 0.30 eV on average (14% of the gap, against a mark of 10%), mostly by being shallower, and ordered 87% of clearly different pairs rightly. Its charge transition levels missed 12 by 0.29 eV (15%), the screened hybrid's by 0.27 (14%), and both ordered only 55% rightly. HSE06 had the measured type of doping in 24 of 26 cases, and the site, shape or spin in 10 of 14, some of them measured on thicker crystals, and two hosts' ionisation energies missed by 3% on average. Before doubtful measurements were set aside those were 25 of 29, 10 of 15 and, for three hosts, 6%. No formation energy was checked against a measurement. In r²SCAN+rVV10, and mostly in Mo and W dichalcogenides, a cell about twice as large moved formation energies and levels by 0.02 eV on average (under 1% of the mean energy or gap), though a shallow carrier's can move by 0.2. In that functional VASP repeated 49 formation energies to 0.02 eV on average (0.7% of their mean size), and 99 levels to under 0.01 eV (0.3% of the gap). In 59 cases from across this kind, a search with three times the starts found an HSE06 state that was over 0.1 eV lower (4% of a typical gap) at 10 of 195 charges, by up to 0.85 eV, though at none in a Mo or W dichalcogenide.", "definitions": "A defect counts as named while its guests stay near their sites and no other atom leaves its own by most of a bond. Other defects of the same atoms, such as swaps, weren't searched in full. Charge transition levels are thermodynamic, between the lowest shapes and spins found at each charge, and include the weakly screened energy of charging a sheet in vacuum. Of the band gaps, only the screened hybrid's and G₀W₀'s have that energy too, so a level just beyond another method's edge (a negative depth) can be inside a free sheet's gap. The screened hybrid's depths can be a few tenths of an eV too large, as its gap is mostly wider than G₀W₀'s and lacks spin–orbit coupling. A substrate or a dielectric would narrow the gap, and make donors and acceptors shallower. A carrier spreads over the cell if its mean weight on the outer half of the atoms is over 60% of that on all. A charge that is only such a carrier isn't counted, and a method that doesn't hold a charge has no value for its levels. A defect that is positive at mid-gap acts as a donor, and one that is negative as an acceptor, while a neutral one may still be a deep trap. There two charges are given where a level lies within 0.1 eV, and a neutral defect's spread carrier counts as given up. The screening length is 2π times the in-plane polarisability. One-electron levels are Kohn–Sham eigenvalues above that method's valence band, aligned by the far atoms with no charge correction. They're among the ten bands on either side of the last filled one, less those that spread over the cell. Without spin or spin–orbit coupling each holds two electrons. HSE06's solid reservoirs have r²SCAN+rVV10's cells, which are scaled to its own minimum unless they hold layers, chains or molecules. In a limit that is rich in one of the host's elements, the monolayer sets the other's, and no further compound is considered. A method in which the monolayer is unstable against its elements has no such limits. Heights count from the bent sheet, and nearest atoms are in Å from the defect's middle, with z along the normal. Moments are Hirshfeld's. A small v is a vacancy.", "notes": ["At the charge +2, r²SCAN+rVV10 didn't hold a further hole at the defect.", "At the charge +1, r²SCAN+rVV10 didn't hold a further hole at the defect.", "At the charge -1, r²SCAN+rVV10 didn't hold a further electron at the defect.", "At the charge -2, r²SCAN+rVV10 didn't hold a further electron at the defect."], "host_values": {"lattice_constants_Å": {"HSE06": [3.222], "r²SCAN+rVV10": [3.233], "rev-vdW-DF2": [3.237]}, "bonds_in_HSE06_Å": {"W–S": [2.41]}, "band_gap_eV": {"HSE06": 1.87, "screened hybrid": 2.42, "r²SCAN+rVV10": 1.47, "rev-vdW-DF2": 1.45, "r²SCAN+rVV10 with spin–orbit coupling": 1.43}, "valence_band_from_the_vacuum_eV": {"HSE06": -6.02, "screened hybrid": -6.32, "r²SCAN+rVV10": -5.82, "rev-vdW-DF2": -5.87, "r²SCAN+rVV10 with spin–orbit coupling": -5.79}, "static_screening_length_in_r²SCAN+rVV10_Å": 39.2, "formation_energy_eV_per_formula_unit": {"HSE06": -2.7, "r²SCAN+rVV10": -2.51, "rev-vdW-DF2": -2.45}}, "formation_energy_when_neutral_eV": {"from solid Te (P3_121) and α-S": {"HSE06": 1.09, "r²SCAN+rVV10": 1.19, "rev-vdW-DF2": 1.17}, "on the two limits": "They are lower bounds, since a guest's own compounds with the host's elements may form first, which can raise them by several eV.", "W-rich, with Te from solid Te (P3_121)": {"HSE06": -0.26, "r²SCAN+rVV10": -0.07, "rev-vdW-DF2": -0.06}, "S-rich, with Te from solid Te (P3_121)": {"HSE06": 1.09, "r²SCAN+rVV10": 1.19, "rev-vdW-DF2": 1.17}}, "charge_with_the_Fermi_level_at_mid_gap": {"HSE06": "0", "screened hybrid": "0", "r²SCAN+rVV10": "0", "rev-vdW-DF2": "0"}, "charges_stable_within_the_gap": {"HSE06": [0], "screened hybrid": [0]}, "charge_transition_levels": [], "agreement_of_the_methods": "HSE06, r²SCAN+rVV10 and rev-vdW-DF2 agree on the sign of the formation energy from the elements, and span 0.10 eV, or 8% of the largest. HSE06, screened hybrid, r²SCAN+rVV10 and rev-vdW-DF2 agree on its charge at mid-gap.", "states": [{"charge": 0, "method": "HSE06", "net_spin_μB": 0, "structure": "One Te lies 0.42 Å outwards from a site of S, with 3 W at 2.71 Å.", "Bader_charges_e": ["Te -0.20"], "one_electron_levels_in_the_gap_eV": {"HSE06": [], "r²SCAN+rVV10 with spin–orbit coupling": []}, "nearest_atoms": ["Te 0.00 0.00 2.01", "W 0.00 -1.91 0.08", "W -1.65 0.95 0.08", "W 1.65 0.95 0.08", "S 0.00 0.00 -1.38", "S 1.64 -2.84 1.58", "S 3.28 0.00 1.58", "S -1.64 2.84 1.58", "S 1.64 2.84 1.58", "S -3.28 0.00 1.58", "S -1.64 -2.84 1.58"]}], "run_times": ["r²SCAN+rVV10 single point in our DFT code (48 atoms): 14 s on 4 vCPUs (AMD EPYC).", "r²SCAN+rVV10 rough relaxations of the search, up to eight in turn, in our DFT code, 14 runs (48 atoms): 37 to 964 s each on 4 vCPUs (AMD EPYC 9755).", "relaxations with a learned potential, and not DFT (48 atoms): 2 s on one shared H100.", "r²SCAN+rVV10 single point in our DFT code, 3 runs (108 atoms): 24 to 48 s each on 16 vCPUs (AMD EPYC, AMD EPYC 9755, Intel Xeon 6975P-C).", "r²SCAN+rVV10 relaxation in our DFT code, 7 runs (108 atoms): 65 to 264 s each on 16 vCPUs (AMD EPYC 9755, Intel Xeon 6975P-C).", "HSE06 single point in our DFT code (108 atoms): 12 s on one H200.", "HSE06 relaxation in our DFT code (108 atoms): 11 s on one H100.", "HSE06 search for a lower electronic state in our DFT code (108 atoms): 45 s on one H100.", "r²SCAN+rVV10 search for a lower electronic state in our DFT code (108 atoms): 435 s on 16 vCPUs (AMD EPYC 9755).", "screened hybrid single point in our DFT code (108 atoms): 218 s on 32 vCPUs (AMD EPYC).", "screened hybrid single point with a search for a lower electronic state in our DFT code (108 atoms): 32 s on one H100.", "rev-vdW-DF2 single point in our DFT code (108 atoms): 20 s on 16 vCPUs (AMD EPYC).", "rev-vdW-DF2 relaxation with a search for a lower electronic state in our DFT code (108 atoms): 82 s on 16 vCPUs (AMD EPYC 9755).", "r²SCAN+rVV10 spin–orbit single point in our DFT code (108 atoms): 127 s on 32 vCPUs (Intel Xeon).", "r²SCAN+rVV10 spin–orbit single point with a search for a lower electronic state in our DFT code (108 atoms): 18 s on one H100."]}